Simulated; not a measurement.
{"formula": "Mn3Sn2Se2", "space_group": "R-3m", "property": "optical response and colour of a metal", "method": {"name": "r²SCAN", "program": "dft", "known_error": "In our tests on 21 metals, its reflectance near 633 nm missed the measured one by 4 percentage points in the median, but by 19 to 28 in copper, TiN and AuAl₂, and in an earlier test by 38 in VN."}, "notes": ["The spectrum is that of independent particles, without local fields or spin–orbit coupling. The free electrons' damping isn't calculated, but taken as 0.1 eV. The transitions between bands are smeared by 0.1 eV, and their lifetimes, which would smooth peaks and dips, are left out.", "A reflectance is a flat surface's at normal incidence, and the colour is that of its mirror reflection in daylight. They and ε are means over polarisations. The film is free-standing and has that mean ε, and the sunlight is AM1.5G. The sphere is far smaller than the wavelength, and a value for a range is a mean over photon energy.", "These are the figures of the magnetic order that is given, and can change much with that order. The plasma energy and colour can be far off if the moments are false. Its magnetic order, with its orbitals, has less symmetry than the structure, and so adds to any difference between polarisations. Domains, or warmth, would average that part out.", "The lowest plasmon is taken as the first energy at which ε₁ rises through zero with an ε₂ under 2, or under 5 if that zero is sharp. The strongest peak of energy loss can lie far higher. Over 8 eV ε₁ often grazes zero, so the plasmon can be many eV wide, and another zero could have counted. Its energy hasn't been tested against measurement.", "The remaining notes are on the crystal's structure and ground state.", "r²SCAN can give a metal moments that are too large, or that the real one lacks, and can choose the wrong order.", "r²SCAN's large moments on Mn made several metals' volumes over 5% too large in our tests."], "caution": "The crystal's structure or ground state is in some doubt; see the notes after the results.", "values": {"unscreened_plasma_energy_of_free_electrons_eV": 3.58, "polarisation_of_plasmon_and_onset": "across c", "lowest_plasmon_eV": 16.83, "interband_onset_eV": null, "reflectance_percent": {"450 nm": 44, "550 nm": 47, "633 nm": 48, "650 nm": 48}, "permittivity_at_633_nm": {"ε1": 3.1, "ε2": 15}, "interband_ε2": {"0.5 eV": 41, "0.75 eV": 36, "1 eV": 24, "1.25 eV": 17, "1.5 eV": 15, "2 eV": 15, "3 eV": 12, "5 eV": 8.0}, "colour_CIELAB": {"L*": 74, "a*": 1, "b*": 3, "C*": 3}, "sunlight_absorbed_by_an_opaque_piece_percent": 48, "daylight_through_a_10_nm_film_percent": 31, "width_of_hyperbolic_range_eV": null, "absorption_of_a_small_sphere_in_water_um2_per_um3": {"400 to 700 nm": 17, "700 to 1350 nm": 6.9}, "mean_interband_ε2_from_800_to_2500_nm": 26}, "structure": {"cell": {"a": 5.943, "c": 14.131}, "sites": [["Mn", "9d", 0.5, 0, 0.5], ["Sn", "3a", 0, 0, 0], ["Sn", "3b", 0, 0, 0.5], ["Se", "6c", 0, 0, 0.2886]], "relaxed_in": "r²SCAN", "starting_structure": "a calculated one from the Open Quantum Materials Database"}, "ground_state": {"method": "r²SCAN", "program": "dft", "energy_above_hull_meV_per_atom": 238, "magnetic_order": "ferrimagnetic"}, "notes_on_the_results": {"notes": ["The free electrons' plasma energy is 3.58 eV (3.9 across c and 2.9 along c). The plasmon is given for light polarised across c, where the crystal conducts best. That polarisation's ε₁ first rises through zero at 1.91 eV, but with an ε₂ of 15 that is too damped to count as a plasmon. The lowest zero that is sharp, or has little loss, is the plasmon at 16.83 eV.", "For light polarised across c, the ε₂ of the transitions between bands is already over 1 at 0.3 eV, the lowest energy that is looked at, so no onset is given. A clear window, in which it stays under 1 just above the plasmon, is looked for only where the plasmon lies under 5 eV.", "At 633 nm, by axis, ε is 0.17 + 15i across c and 8.8 + 16i along c. Depending on the polarisation, the reflectance runs from 45 to 50%, a contrast of 6 points by the unrounded values.", "The absorption of a small sphere of it in water has no strong, clear peak between 0.5 and 5 eV, but rises to 61 μm² per μm³ by 5 eV. The sphere's plasmon needs ε₁ near −3.5 and a small ε₂.", "From 0.69 eV to 2.50 eV, ε₁ is negative for one polarisation and positive for another, and that is the widest of several such stretches. But to count as hyperbolic it has to be larger in size than ε₂ in both, and no such range is 0.05 eV wide. Within that stretch it comes nearest at 1.36 eV, where ε is −4.1 + 18i across c and 7.1 + 15i along c.", "The order of its spins splits polarisations that the structure makes alike, so its contrast between polarisations and any hyperbolic range may owe something to that order, and aren't given as values.", "The remaining notes are on the crystal's structure and ground state.", "In its magnetic order, a distortion strains the crystal by up to 0.8%, which is averaged out in the structure that is given."]}, "run_times": {"this_property": ["r²SCAN single point with independent-particle optics (7 atoms, 600 k-points, 112 bands, k·p interpolation between the k-points, spin-polarised): 83 s on 16 vCPUs (AMD EPYC)."]}}